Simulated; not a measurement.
{"formula": "WMoTe2Se2", "space_group": "P-6m2", "property": "effective masses", "method": {"name": "r²SCAN+rVV10 without spin–orbit coupling or phonons, as the bare bands' conductivity masses, averaged over each edge's carriers at 300 K", "program": "The DFT code and BoltzTraP2 26.3.1"}, "notes": ["A carrier's mass is the harmonic mean over directions.", "The distance to the next band is the least at one k-point, among the states within 0.1 eV of the edge.", "Spin–orbit coupling on its heavy atoms can change the masses markedly.", "Values are capped at 50 mₑ. A heavier mass is only rough, and the interpolation's noise can make it far too light.", "The remaining notes are on the crystal's structure and ground state.", "The ground state's two gaps alone don't show whether spin–orbit coupling has inverted the bands.", "With spin–orbit coupling a gap in r²SCAN+rVV10 is usually too narrow, unless the bands are inverted, so it needn't be nearer the real one than the gap without."], "caution": "Some of these results are doubtful; see the notes after them.", "structure": {"cell": {"a": 3.419, "c": 13.643}, "sites": [["W", "1a", 0, 0, 0], ["Mo", "1d", "1/3", "2/3", 0.5], ["Te", "2h", "1/3", "2/3", 0.1354], ["Se", "2g", 0, 0, 0.3811]], "relaxed_in": "r²SCAN+rVV10", "starting_structure": "a calculated one from the Alexandria database"}, "values": {"electron_mass_mₑ": 0.71, "electron_masses_by_direction_mₑ": {"in the ab plane": 0.47, "along c": "over 50"}, "electron_density_of_states_mass_mₑ": 2.0, "effective_density_of_conduction_states_at_300_K_per_cm3": 7e+19, "conduction_bottom_at": "K", "distance_to_the_next_conduction_band_eV": 1.08, "hole_mass_mₑ": 0.79, "hole_masses_by_direction_mₑ": {"in the ab plane": 0.55, "along c": 8.7}, "hole_density_of_states_mass_mₑ": 1.5, "effective_density_of_valence_states_at_300_K_per_cm3": 4.6e+19, "valence_top_at": "K", "distance_to_the_next_valence_band_eV": 0.83}, "ground_state": {"method": "r²SCAN+rVV10", "program": "dft", "energy_above_hull_meV_per_atom": 71, "magnetic_order": "none"}, "notes_on_the_results": {"notes": ["Electrons, whose edge lies at K: 0.47 mₑ in the ab plane and 11000 along c, with a harmonic mean of 0.71. Their density-of-states mass, with all bands and valleys, is 1.98 mₑ. At the edge's own wavevector, the next band lies 1.14 eV higher. Among the states within 0.1 eV of the edge, that vertical distance falls to about 1.08 eV.", "Spin–orbit coupling may invert these bands, which would make these masses false.", "The remaining notes are on the crystal's structure and ground state.", "Another structure of this formula, one from the Materials Project in space group P-3m1, lies 37 meV per atom below the crystal.", "In r²SCAN+rVV10, a gap as narrow as this crystal's is often half the real one, or less."], "on_the_method": {"known_error": "Spin–orbit coupling takes much of this crystal's gap, so these masses can be far off, which our tests don't cover."}}, "run_times": {"this_property": ["r²SCAN+rVV10 single point with band energies, 3 runs (6 atoms, 243 k-points): from 17 s (bands at 101 k-points) to 31 s (bands at 38 k-points) on 4 vCPUs (Intel Xeon), summing to 65 s.", "r²SCAN+rVV10 single point with band energies, 2 runs (6 atoms, 243 k-points, bands at 320 k-points): 15 to 17 s each on 16 vCPUs (Intel Xeon).", "BoltzTraP2, band interpolation and Boltzmann transport (6 atoms, 3 bands, 190 irreducible k-points): 4 s on 4 vCPUs (AMD EPYC).", "Together these used 13 vCPU-minutes."]}}